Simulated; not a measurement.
{"formula": "ScCl3", "space_group": "R-3", "property": "relaxed structure and ground state", "method": {"name": "HSEsol", "program": "dft", "in_general": "The crystal is relaxed with density functional theory in a plane-wave PAW code, using HSEsol, a hybrid of PBEsol with a quarter of exact exchange at short range, with spin. DFT starts from a learned potential's guess (PET-MAD or PET-OMat) where that lies near the starting structure, and from the starting structure too where the guess goes far. A few collinear magnetic orders are tried wherever a moment survives, and the relaxation keeps the starting symmetry unless such an order lowers it. All this is at 0 K, for perfectly ordered crystals, without zero-point energy, spin–orbit coupling, a Hubbard U or long-range dispersion forces. Here r²SCAN relaxes each crystal first and searches its magnetic orders. HSEsol then relaxes it again on a coarser k-mesh, and its energy is corrected to the usual mesh by the change that r²SCAN shows between the two. In HSE06, where we tested it, that leaves an error of about 2 meV per atom in an insulator, and up to 20 in a metal. Where both functionals give a crystal no moments and a gap of over 0.15 eV, and r²SCAN shows that the coarser mesh displaces its structure, that is corrected in the same way.", "caveats": ["HSEsol keeps HSE06's screening length, which HSE06's authors chose partly by its agreement with 13 solids' measured band gaps, and this crystal may have been among them."]}, "values": {"volume_Å3_per_atom": 27.76, "density_g_per_cm3": 2.26, "formation_energy_eV_per_atom": -2.366, "band_gap_eV": 5.42, "least_direct_gap_eV": 5.46, "magnetic_order": "none"}, "structure": {"cell": {"a": 6.367, "c": 18.973}, "sites": [["Sc", "6c", 0, 0, 0.1667], ["Cl", "18f", 0, 0.3639, 0.5742]], "relaxed_in": "HSEsol", "starting_structure": "a measured one from the Crystallography Open Database", "before_relaxation": {"space_group": "R-3", "cell": {"a": 6.378, "c": 17.79}, "sites": [["Sc", "6c", 0, 0, 0.1667], ["Cl", "18f", 0.001, 0.3457, 0.5791]]}}, "measured": ["Measured at 293 K: a = 6.378 Å and c = 17.790 Å (Acta Chemica Scandinavica, 1994; COD 1558410). The relaxed volume is 6.3% larger. In the measured cell, the relaxed fractional coordinates put every atom within 0.15 Å of its measured place."], "notes_on_the_results": {"notes": ["Relaxed ScCl₃: space group R-3, 8 atoms in the primitive cell, 27.76 Å³ per atom, 2.26 g/cm³", "Neighbours: Sc has 6 Cl at 2.47 Å [ScCl₆ octahedron, angles 84 to 95°]. Cl has 2 Sc at 2.47 Å (96° apart). The shortest Sc–Sc distance is 3.68 Å.", "The strongest bonds, judged by their lengths, form layers, and the shortest contact between those is Cl–Cl at 4.05 Å.", "Formation energy: −2.366 eV per atom, from hcp Sc (space group P6_3/mmc, ferromagnetic in the lowest state that our search found in HSEsol, unlike the real metal) and Cl₂ molecules.", "Magnetism: no moments.", "r²SCAN had relaxed the crystal to 27.24 Å³ per atom.", "Band gap (HSEsol): 5.42 eV, indirect, from a point near k = (0.25, −0.05, 0.04) to the zone-boundary point k = (0.5, 0, 0.5). The least direct gap is 5.46 eV, at the zone-boundary point k = (0.5, 0, 0.5). On this structure r²SCAN's gap is 4.40 eV, from a point near k = (0.25, −0.05, 0.04) to a point near k = (0.57, −0.29, 0.2), and its least direct gap is 4.43 eV. Here k is in the reciprocal axes of the conventional cell."]}, "run_times": {"this_calculation": ["r²SCAN single point, 3 runs (8 atoms): from 3 s (16 k-points) to 9 s (50 k-points, spin-polarised) on 4 vCPUs (AMD EPYC), summing to 18 s.", "r²SCAN relaxation (8 atoms, 50 k-points, 6 steps): 14 s on 4 vCPUs (AMD EPYC).", "r²SCAN relaxation (8 atoms, 200 k-points, 2 steps): 3 s on 16 vCPUs (AMD EPYC).", "HSEsol relaxation (8 atoms, 16 k-points, 8 steps): 63 s on 16 vCPUs (Intel Xeon).", "r²SCAN single point with band energies, 3 runs (8 atoms, 50 k-points): from 6 s (bands at 15 k-points) to 11 s (bands at 65 k-points) on 4 vCPUs (AMD EPYC), summing to 27 s.", "HSEsol single point with band energies (8 atoms, 25 k-points, bands at 4 k-points): 30 s on 16 vCPUs (AMD EPYC).", "Together these used 30 vCPU-minutes."]}}